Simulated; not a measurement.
{"series": "On bare amorphous HfO₂, one Hf atom takes one hfac after another", "what_changes": "their number", "about": "These values are gathered from the members' own records, and the series may have further members that aren't given here. A pair of members is compared in the methods that have both. The methods disagree on it if two put it in opposite orders, each by more than any stated margin, and it's otherwise too close to tell if one is within that margin. Signs are counted likewise. A percentage is null where the mean size is within the margin. Agreement between methods doesn't show that they're right.", "quantities": [{"quantity": "the energy to take up the last ligand from its acid, in eV", "methods_and_checks": ["A model of a step in thermal atomic layer etching. Materials and reagents are varied systematically, so this pair needn't be a known or workable etch. Each value is the energy of its equation's right side less the left, so a large positive one is a very unfavourable step. What isn't in square brackets is a gas. Each gas is the one written molecule, though some would condense or form dimers, as those of Al and Ga do strongly. Plane-wave PAW DFT, with no zero-point terms. Learned potentials proposed the structures, r²SCAN+rVV10 converged them, and any other method is a single point on those. RPBE has no dispersion term, so can put a state that dispersion binds, as it does a large adsorbed molecule, far too high. This sort missed our check against whether acetylacetone etches oxide powders continuously, a little or not at all, which tests only an order. Over 9 cases, the energy of an atom's whole removal from one flat face in r²SCAN+rVV10 put 7 of 20 like pairs (35%) in the measured order, where the mark was 75% and chance gives 50%. So these energies alone don't tell which oxides an acid etches. No other acid was tested. Split afterwards, 4 of 6 pairs of one valence were right, but only 3 of the other 14. The likely reason is that these energies lack the entropy of the gas that is used up, and so favour a metal that takes more ligands. With two or more ligands on the atom, one search alone can miss a far lower form. "], "members": [{"member": "1", "note": "[surface] + Hhfac → [Hf with 1 hfac, 1 H]. hfac is hexafluoroacetylacetonate. By a learned potential, the surface with 1 hfac on its Hf atom and 1 H on its O atoms is metastable by about 1.4 eV. Its own record lists a doubt.", "r²SCAN+rVV10": -3.4, "HSE06-D3(BJ)": -3.37, "rev-vdW-DF2": -2.92, "RPBE": -1.66, "ωB97M-V": -3.49}, {"member": "2", "note": "[Hf with 1 hfac, 1 H] + Hhfac → [Hf with 2 hfac, 2 H]. hfac is hexafluoroacetylacetonate. By a learned potential, the surface with 1 hfac on its Hf atom and 1 H on its O atoms is metastable by about 1.4 eV. Its own record lists a doubt.", "r²SCAN+rVV10": -1.93, "HSE06-D3(BJ)": -1.56, "rev-vdW-DF2": -1.27, "RPBE": 0.97, "ωB97M-V": -2.0}, {"member": "3", "note": "[Hf with 2 hfac, 2 H] + Hhfac → [Hf with 3 hfac, 3 H]. With 3 hfac, the Hf atom has moved 3.0 Å from its site, and is already partly removed. hfac is hexafluoroacetylacetonate. By a learned potential, the surface with 2 hfac on its Hf atom and 2 H on its O atoms is metastable by about 0.9 eV. Its own record lists a doubt.", "r²SCAN+rVV10": -1.16, "HSE06-D3(BJ)": -0.88, "rev-vdW-DF2": -1.02, "RPBE": -0.3, "ωB97M-V": -1.1}, {"member": "4", "note": "[Hf with 3 hfac, 3 H] + Hhfac → [Hf with 4 hfac, 4 H]. With 3 hfac, the Hf atom has moved 3.0 Å from its site, and is already partly removed. With 4 hfac, the Hf atom has moved 5.3 Å from its site, and is already partly removed. hfac is hexafluoroacetylacetonate. By a learned potential, the surface with 4 hfac on its Hf atom and 4 H on its O atoms is metastable by about 0.9 eV. Its own record lists a doubt.", "r²SCAN+rVV10": -0.98, "HSE06-D3(BJ)": -0.69, "rev-vdW-DF2": -0.66, "RPBE": 0.65, "ωB97M-V": -1.08}], "agreement": {"margin": 0.03, "all methods but RPBE": {"on_each_member's_sign": {"agree": 4, "disagree": 0}, "on_each_pair's_order": {"agree": 5, "disagree": 0, "too_close_to_tell": 1}}, "all methods": {"on_each_member's_sign": {"agree": 2, "disagree": 2}, "on_each_pair's_order": {"agree": 3, "disagree": 2, "too_close_to_tell": 1}}, "HSE06-D3(BJ) against r²SCAN+rVV10": {"on_each_member's_sign": {"agree": 4, "disagree": 0}, "on_each_pair's_order": {"agree": 6, "disagree": 0}, "mean_difference": 0.242, "mean_absolute_difference_as_percent_of_the_mean_size": 13.0, "mean_absolute_difference_in_changes_between_members_as_percent_of_their_mean_size": 12.8}, "rev-vdW-DF2 against r²SCAN+rVV10": {"on_each_member's_sign": {"agree": 4, "disagree": 0}, "on_each_pair's_order": {"agree": 6, "disagree": 0}, "mean_difference": 0.4, "mean_absolute_difference_as_percent_of_the_mean_size": 21.4, "mean_absolute_difference_in_changes_between_members_as_percent_of_their_mean_size": 21.4}, "ωB97M-V against r²SCAN+rVV10": {"on_each_member's_sign": {"agree": 4, "disagree": 0}, "on_each_pair's_order": {"agree": 5, "disagree": 0, "too_close_to_tell": 1}, "mean_difference": -0.05, "mean_absolute_difference_as_percent_of_the_mean_size": 4.3, "mean_absolute_difference_in_changes_between_members_as_percent_of_their_mean_size": 6.2}, "RPBE against r²SCAN+rVV10": {"on_each_member's_sign": {"agree": 2, "disagree": 2}, "on_each_pair's_order": {"agree": 4, "disagree": 2}, "mean_difference": 1.78, "mean_absolute_difference_as_percent_of_the_mean_size": 95.4, "mean_absolute_difference_in_changes_between_members_as_percent_of_their_mean_size": 77.6}}}]}